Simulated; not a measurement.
{"formula": "ScIr2Ga", "space_group": "P4/mmm", "property": "Mössbauer parameters", "of": {"nucleus": "193Ir"}, "method": {"name": "r²SCAN", "program": "dft", "known_error": "These runs use's own PAW data, which differ from the ground state's."}, "notes": ["Spin–orbit coupling is left out, which can move the gradients at and beside Ir. In our tests it moved some heavy elements' by next to nothing, and Bi's in Bi₂Se₃ by over half."], "values": {"sites": {"Ir": {"isomer_shift_mm_per_s": -0.18, "quadrupole_splitting_mm_per_s": 3.07, "Vzz_1e21_V_per_m2": 19.5, "asymmetry": 0.33, "Vzz_axis": "along c"}}}, "structure": {"cell": {"a": 4.223, "c": 3.37}, "sites": [["Sc", "1a", 0, 0, 0], ["Ir", "2e", 0, 0.5, 0.5], ["Ga", "1c", 0.5, 0.5, 0]], "relaxed_in": "r²SCAN", "starting_structure": "a calculated one from the Alexandria database"}, "ground_state": {"method": "r²SCAN", "program": "dft", "energy_above_hull_meV_per_atom": 11, "magnetic_order": "none"}, "notes_on_the_results": {"notes": ["The parameters are for atoms at rest. Velocities are for the γ ray of 73 keV. The splitting has the sign of eQVzz, for the ground level's tabulated quadrupole moment Q of +751 mb (Stone, IAEA, INDC(NDS)-0833, 2021).", "By Löwdin's projections in the DFT code, Ir's d orbitals hold 8.13 electrons, and dxy + dx²−y² − (dxz + dyz)/2 − dz² is −0.05, with z along the axis of Vzz. These counts move charge from anions to cations, so they compare only between sites with like neighbours, and to about 0.03 electron. A positive imbalance makes Vzz more positive, but uneven p orbitals, which aren't counted, often outweigh it.", "The isomer shift is against Ir metal, from the density at the nucleus by a straight line that is fitted to the measured shifts of 7 sites. So few sites make the known error itself unsure, and five of them are complex ions, which we calculated in salts of our own choice.", "The remaining notes are on the crystal's structure and ground state.", "The crystal lies 11 meV per atom above another structure of this formula, one from the Materials Project in space group Fm-3m."]}, "run_times": {"this_property": ["r²SCAN single point with electric field gradients (4 atoms, 16,606 k-points): 63 s on 4 vCPUs (Intel Xeon).", "r²SCAN single point with electric field gradients on a coarser k-mesh as a check (4 atoms, 6,272 k-points): 17 s on 4 vCPUs (Intel Xeon).", "r²SCAN single point (4 atoms, 3,388 k-points): 18 s on 4 vCPUs (AMD EPYC).", "Together these used 6.5 vCPU-minutes."]}}